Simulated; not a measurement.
{"material": "amorphous Nb₀.₆Zr₀.₄O₁.₆₇N₀.₄₂ on 4H-SiC", "family": "amorphous insulators on GaN and silicon carbide", "design": {"channel": "4H-SiC", "host": "Nb", "guest": "Zr", "share": 0.4, "nitrogen": 0.2}, "what": "one periodic stack of amorphous Nb₀.₆Zr₀.₄O₁.₆₇N₀.₄₂ and 4H-SiC(0001), with two interfaces", "formula": "Nb18Zr12C120H24N14O60Si120", "method": "Quenched from the melt with the learned potential PET-MAD, and partly relaxed in r²SCAN with the channel's inner planes held. The barriers use this stack's line-up, HSE06 edges for the channel, and dielectric-dependent PBE0 edges for the vibrating glass. The channel is two mirrored halves, whose backs are capped with hydrogen and face each other across a gap.", "check_against_measurements": {"summary": "Barriers for holes were compared with 18 photoemission values from three groups, mostly of simple oxides on GaN. A change of insulator within one group's values was 0.63 eV off, against 1.03 eV for predicting no change, but among the metal oxides alone it was hardly better than predicting no change. Barriers for electrons failed the same check (1.6 eV off, no better than no change), and oxynitrides, the interface's own dipole and the other properties are unchecked.", "properties": {"barrier for holes": {"bar": "missed, with an error in a change of 0.63 eV, where 0.5 was allowed and predicting no change gives 1.03", "least_change_taken_as_resolved": "0.65 eV"}}, "failed": {"barrier for electrons": "an error in a change of 1.63 eV, against a bar of 0.50 and 1.60 for predicting no change"}}, "known_limit": "Against 12 measured cases on GaN and SiC, ten of this method's conduction edges were within about 0.8 eV, as often high as low. MgO's was about 3 eV too low, and that of an oxide of Al and Ti 1.5 eV too high. So a change in the barrier for electrons between insulators was no better than predicting none.", "caveats": ["By our own rule, a cell is partly crystallised if its cations' strongest Bragg peak is over half a perfect crystal's. Glassy ones have 0.15 to 0.4 of it, and some lie between.", "The hybrid's gaps of these glasses can miss those of real films by about 2 eV either way. Silica's is 9.9 eV against a measured 8.9 (Afanas'ev and Stesmans, 2000), and MgO's barriers on GaN are 2.3 eV for holes and 0.1 for electrons, against a measured 1.2 and 2.8 (Supardan and colleagues, 2019)."], "quench_ps": 13.8, "partly_crystallised": false, "strongest_bragg_peak_of_the_cations": 0.27, "barriers_ev": {"electrons": -0.853, "holes": 1.538}, "r2scan_gap_at_one_k_point_ev": 1.764, "largest_force_left_ev_angstrom": 0.096, "structure_from_learned_potential": {"lattice_angstrom": [[9.228, 5.328, 0.0], [-9.228, 5.328, 0.0], [0.0, 0.0, 43.979]], "sites_fractional": [["Si", 0.0049, 0.503, 0.6238], ["Si", 0.1671, 0.8365, 0.6246], ["Si", 0.9999, 0.0023, 0.624], ["Si", 0.1645, 0.333, 0.6232], ["Si", 0.3341, 0.6677, 0.6233], ["Si", 0.3336, 0.171, 0.6237], ["Si", 0.4985, 0.4989, 0.622], ["Si", 0.6708, 0.8322, 0.6202], ["Si", 0.5047, 0.9954, 0.6234], ["Si", 0.6597, 0.3253, 0.6228], ["Si", 0.8255, 0.6582, 0.6274], ["Si", 0.831, 0.1699, 0.6239], ["C", 0.169, 0.6708, 0.6092], ["C", 0.3362, 0.0024, 0.6105], ["C", 0.1663, 0.167, 0.6087], ["C", 0.3315, 0.4998, 0.6091], ["C", 0.5003, 0.8296, 0.6079], ["C", 0.4981, 0.3334, 0.6081], ["C", 0.6671, 0.6622, 0.6085], ["C", 0.8355, 0.0036, 0.6086], ["C", 0.6648, 0.1636, 0.6078], ["C", 0.8324, 0.4971, 0.6112], ["C", 0.9948, 0.8298, 0.6115], ["C", 0.0003, 0.3352, 0.6089], ["Si", 0.1672, 0.6677, 0.5662], ["Si", 0.334, 0.0007, 0.5667], ["Si", 0.1665, 0.1667, 0.566], ["Si", 0.3328, 0.5, 0.566], ["Si", 0.4996, 0.8327, 0.5655], ["Si", 0.4993, 0.333, 0.5656], ["Si", 0.6673, 0.6654, 0.5658], ["Si", 0.8343, 0.0013, 0.566], ["Si", 0.6663, 0.1659, 0.5657], ["Si", 0.8333, 0.4999, 0.567], ["Si", 0.9982, 0.832, 0.5672], ["Si", 0.9999, 0.3337, 0.5661], ["C", 0.1667, 0.5, 0.5517], ["C", 0.3333, 0.8333, 0.5517], ["C", 0.1667, 1.0, 0.5517], ["C", 0.3333, 0.3333, 0.5517], ["C", 0.5, 0.6667, 0.5517], ["C", 0.5, 0.1667, 0.5517], ["C", 0.6667, 0.5, 0.5517], ["C", 0.8333, 0.8333, 0.5517], ["C", 0.6667, 1.0, 0.5517], ["C", 0.8333, 0.3333, 0.5517], ["C", 0.0, 0.6667, 0.5517], ["C", 0.0, 0.1667, 0.5517], ["Si", 0.1667, 0.5, 0.5086], ["Si", 0.3333, 0.8333, 0.5086], ["Si", 0.1667, 1.0, 0.5086], ["Si", 0.3333, 0.3333, 0.5086], ["Si", 0.5, 0.6667, 0.5086], ["Si", 0.5, 0.1667, 0.5086], ["Si", 0.6667, 0.5, 0.5086], ["Si", 0.8333, 0.8333, 0.5086], ["Si", 0.6667, 1.0, 0.5086], ["Si", 0.8333, 0.3333, 0.5086], ["Si", 0.0, 0.6667, 0.5086], ["Si", 0.0, 0.1667, 0.5086], ["C", 0.1667, 0.6667, 0.4943], ["C", 0.3333, 0.0, 0.4943], ["C", 0.1667, 0.1667, 0.4943], ["C", 0.3333, 0.5, 0.4943], ["C", 0.5, 0.8333, 0.4943], ["C", 0.5, 0.3333, 0.4943], ["C", 0.6667, 0.6667, 0.4943], ["C", 0.8333, 0.0, 0.4943], ["C", 0.6667, 0.1667, 0.4943], ["C", 0.8333, 0.5, 0.4943], ["C", 0.0, 0.8333, 0.4943], ["C", 0.0, 0.3333, 0.4943], ["Si", 0.1667, 0.6667, 0.4514], ["Si", 0.3333, 0.0, 0.4514], ["Si", 0.1667, 0.1667, 0.4514], ["Si", 0.3333, 0.5, 0.4514], ["Si", 0.5, 0.8333, 0.4514], ["Si", 0.5, 0.3333, 0.4514], ["Si", 0.6667, 0.6667, 0.4514], ["Si", 0.8333, 0.0, 0.4514], ["Si", 0.6667, 0.1667, 0.4514], ["Si", 0.8333, 0.5, 0.4514], ["Si", 0.0, 0.8333, 0.4514], ["Si", 0.0, 0.3333, 0.4514], ["C", 1.0, 0.5, 0.4372], ["C", 0.1667, 0.8333, 0.4372], ["C", 0.0, 0.0, 0.4372], ["C", 0.1667, 0.3333, 0.4372], ["C", 0.3333, 0.6667, 0.4372], ["C", 0.3333, 0.1667, 0.4372], ["C", 0.5, 0.5, 0.4372], ["C", 0.6667, 0.8333, 0.4372], ["C", 0.5, 1.0, 0.4372], ["C", 0.6667, 0.3333, 0.4372], ["C", 0.8333, 0.6667, 0.4372], ["C", 0.8333, 0.1667, 0.4372], ["Si", 1.0, 0.5, 0.3941], ["Si", 0.1667, 0.8333, 0.3941], ["Si", 0.0, 0.0, 0.3941], ["Si", 0.1667, 0.3333, 0.3941], ["Si", 0.3333, 0.6667, 0.3941], ["Si", 0.3333, 0.1667, 0.3941], ["Si", 0.5, 0.5, 0.3941], ["Si", 0.6667, 0.8333, 0.3941], ["Si", 0.5, 1.0, 0.3941], ["Si", 0.6667, 0.3333, 0.3941], ["Si", 0.8333, 0.6667, 0.3941], ["Si", 0.8333, 0.1667, 0.3941], ["C", 0.1667, 0.6667, 0.3798], ["C", 0.3333, 0.0, 0.3798], ["C", 0.1667, 0.1667, 0.3798], ["C", 0.3333, 0.5, 0.3798], ["C", 0.5, 0.8333, 0.3798], ["C", 0.5, 0.3333, 0.3798], ["C", 0.6667, 0.6667, 0.3798], ["C", 0.8333, 0.0, 0.3798], ["C", 0.6667, 0.1667, 0.3798], ["C", 0.8333, 0.5, 0.3798], ["C", 0.0, 0.8333, 0.3798], ["C", 0.0, 0.3333, 0.3798], ["H", 0.1667, 0.6667, 0.3554], ["H", 0.3333, 0.0, 0.3554], ["H", 0.1667, 0.1667, 0.3554], ["H", 0.3333, 0.5, 0.3554], ["H", 0.5, 0.8333, 0.3554], ["H", 0.5, 0.3333, 0.3554], ["H", 0.6667, 0.6667, 0.3554], ["H", 0.8333, 0.0, 0.3554], ["H", 0.6667, 0.1667, 0.3554], ["H", 0.8333, 0.5, 0.3554], ["H", 0.0, 0.8333, 0.3554], ["H", 0.0, 0.3333, 0.3554], ["Si", 0.0018, 0.5058, 0.9993], ["Si", 0.1665, 0.8387, 0.001], ["Si", 0.0013, 0.0054, 0.0003], ["Si", 0.1661, 0.3385, 0.0005], ["Si", 0.3317, 0.6731, 0.9986], ["Si", 0.3362, 0.1723, 0.9998], ["Si", 0.4997, 0.5064, 0.9992], ["Si", 0.6705, 0.8407, 0.9996], ["Si", 0.5039, 0.0092, 0.9977], ["Si", 0.6681, 0.341, 0.9996], ["Si", 0.8292, 0.672, 0.9977], ["Si", 0.8372, 0.1729, 0.0006], ["C", 0.1671, 0.6714, 0.0146], ["C", 0.3362, 0.0053, 0.0139], ["C", 0.1691, 0.1721, 0.0139], ["C", 0.333, 0.5062, 0.0133], ["C", 0.5012, 0.8394, 0.012], ["C", 0.5003, 0.3394, 0.014], ["C", 0.6656, 0.6721, 0.0142], ["C", 0.8346, 0.005, 0.0146], ["C", 0.6691, 0.1725, 0.0136], ["C", 0.8351, 0.5073, 0.0129], ["C", 0.9979, 0.8365, 0.0139], ["C", 0.0007, 0.3391, 0.0147], ["Si", 0.1667, 0.6671, 0.0572], ["Si", 0.3343, 0.001, 0.057], ["Si", 0.1673, 0.1675, 0.0571], ["Si", 0.3334, 0.5014, 0.0568], ["Si", 0.5, 0.8344, 0.0563], ["Si", 0.5, 0.3344, 0.057], ["Si", 0.6667, 0.6676, 0.0569], ["Si", 0.8333, 0.0005, 0.0573], ["Si", 0.6669, 0.1675, 0.0568], ["Si", 0.8338, 0.5016, 0.0565], ["Si", 0.999, 0.8333, 0.0569], ["Si", 0.9999, 0.3344, 0.0574], ["C", 0.1667, 0.5, 0.0714], ["C", 0.3333, 0.8333, 0.0714], ["C", 0.1667, 1.0, 0.0714], ["C", 0.3333, 0.3333, 0.0714], ["C", 0.5, 0.6667, 0.0714], ["C", 0.5, 0.1667, 0.0714], ["C", 0.6667, 0.5, 0.0714], ["C", 0.8333, 0.8333, 0.0714], ["C", 0.6667, 1.0, 0.0714], ["C", 0.8333, 0.3333, 0.0714], ["C", 0.0, 0.6667, 0.0714], ["C", 0.0, 0.1667, 0.0714], ["Si", 0.1667, 0.5, 0.1145], ["Si", 0.3333, 0.8333, 0.1145], ["Si", 0.1667, 1.0, 0.1145], ["Si", 0.3333, 0.3333, 0.1145], ["Si", 0.5, 0.6667, 0.1145], ["Si", 0.5, 0.1667, 0.1145], ["Si", 0.6667, 0.5, 0.1145], ["Si", 0.8333, 0.8333, 0.1145], ["Si", 0.6667, 1.0, 0.1145], ["Si", 0.8333, 0.3333, 0.1145], ["Si", 0.0, 0.6667, 0.1145], ["Si", 0.0, 0.1667, 0.1145], ["C", 0.1667, 0.6667, 0.1288], ["C", 0.3333, 0.0, 0.1288], ["C", 0.1667, 0.1667, 0.1288], ["C", 0.3333, 0.5, 0.1288], ["C", 0.5, 0.8333, 0.1288], ["C", 0.5, 0.3333, 0.1288], ["C", 0.6667, 0.6667, 0.1288], ["C", 0.8333, 0.0, 0.1288], ["C", 0.6667, 0.1667, 0.1288], ["C", 0.8333, 0.5, 0.1288], ["C", 0.0, 0.8333, 0.1288], ["C", 0.0, 0.3333, 0.1288], ["Si", 0.1667, 0.6667, 0.1718], ["Si", 0.3333, 0.0, 0.1718], ["Si", 0.1667, 0.1667, 0.1718], ["Si", 0.3333, 0.5, 0.1718], ["Si", 0.5, 0.8333, 0.1718], ["Si", 0.5, 0.3333, 0.1718], ["Si", 0.6667, 0.6667, 0.1718], ["Si", 0.8333, 0.0, 0.1718], ["Si", 0.6667, 0.1667, 0.1718], ["Si", 0.8333, 0.5, 0.1718], ["Si", 0.0, 0.8333, 0.1718], ["Si", 0.0, 0.3333, 0.1718], ["C", 1.0, 0.5, 0.1859], ["C", 0.1667, 0.8333, 0.1859], ["C", 0.0, 0.0, 0.1859], ["C", 0.1667, 0.3333, 0.1859], ["C", 0.3333, 0.6667, 0.1859], ["C", 0.3333, 0.1667, 0.1859], ["C", 0.5, 0.5, 0.1859], ["C", 0.6667, 0.8333, 0.1859], ["C", 0.5, 1.0, 0.1859], ["C", 0.6667, 0.3333, 0.1859], ["C", 0.8333, 0.6667, 0.1859], ["C", 0.8333, 0.1667, 0.1859], ["Si", 1.0, 0.5, 0.229], ["Si", 0.1667, 0.8333, 0.229], ["Si", 0.0, 0.0, 0.229], ["Si", 0.1667, 0.3333, 0.229], ["Si", 0.3333, 0.6667, 0.229], ["Si", 0.3333, 0.1667, 0.229], ["Si", 0.5, 0.5, 0.229], ["Si", 0.6667, 0.8333, 0.229], ["Si", 0.5, 1.0, 0.229], ["Si", 0.6667, 0.3333, 0.229], ["Si", 0.8333, 0.6667, 0.229], ["Si", 0.8333, 0.1667, 0.229], ["C", 0.1667, 0.6667, 0.2433], ["C", 0.3333, 0.0, 0.2433], ["C", 0.1667, 0.1667, 0.2433], ["C", 0.3333, 0.5, 0.2433], ["C", 0.5, 0.8333, 0.2433], ["C", 0.5, 0.3333, 0.2433], ["C", 0.6667, 0.6667, 0.2433], ["C", 0.8333, 0.0, 0.2433], ["C", 0.6667, 0.1667, 0.2433], ["C", 0.8333, 0.5, 0.2433], ["C", 0.0, 0.8333, 0.2433], ["C", 0.0, 0.3333, 0.2433], ["H", 0.1667, 0.6667, 0.2677], ["H", 0.3333, 0.0, 0.2677], ["H", 0.1667, 0.1667, 0.2677], ["H", 0.3333, 0.5, 0.2677], ["H", 0.5, 0.8333, 0.2677], ["H", 0.5, 0.3333, 0.2677], ["H", 0.6667, 0.6667, 0.2677], ["H", 0.8333, 0.0, 0.2677], ["H", 0.6667, 0.1667, 0.2677], ["H", 0.8333, 0.5, 0.2677], ["H", 0.0, 0.8333, 0.2677], ["H", 0.0, 0.3333, 0.2677], ["O", 0.5874, 0.7799, 0.8331], ["O", 0.5138, 0.0316, 0.9603], ["O", 0.0189, 0.3725, 0.7102], ["Zr", 0.6429, 0.1645, 0.6896], ["O", 0.8593, 0.2531, 0.759], ["O", 0.6783, 0.8191, 0.6565], ["O", 0.7541, 0.3761, 0.7086], ["O", 0.3405, 0.1664, 0.9619], ["O", 0.7726, 0.3669, 0.8411], ["O", 0.3146, 0.4773, 0.8459], ["O", 0.5483, 0.8611, 0.7604], ["Nb", 0.4171, 0.9433, 0.74], ["O", 0.1873, 0.1971, 0.7084], ["N", 0.706, 0.0821, 0.8032], ["Zr", 0.1395, 0.4837, 0.8055], ["O", 0.0037, 0.8977, 0.7161], ["Nb", 0.4903, 0.3326, 0.7719], ["Nb", 0.2801, 0.5463, 0.8854], ["O", 0.3241, 0.1855, 0.6612], ["O", 0.3661, 0.7493, 0.7195], ["O", 0.161, 0.3334, 0.6609], ["O", 0.1596, 0.5971, 0.8476], ["Nb", 0.1628, 0.6878, 0.9383], ["O", 0.026, 0.0167, 0.9044], ["Zr", 0.9769, 0.1656, 0.6875], ["Zr", 0.5445, 0.7979, 0.6881], ["N", 0.5191, 0.5219, 0.7824], ["O", 0.7557, 0.6347, 0.8977], ["N", 0.3786, 0.9617, 0.7818], ["Zr", 0.5198, 0.1894, 0.9338], ["N", 0.0168, 0.5085, 0.9596], ["O", 0.0853, 0.7979, 0.9057], ["Nb", 0.1394, 0.2112, 0.7566], ["O", 0.133, 0.9209, 0.8505], ["O", 0.3362, 0.8855, 0.8375], ["Zr", 0.4122, 0.6015, 0.7527], ["O", 0.9369, 0.6548, 0.8594], ["N", 0.8189, 0.598, 0.7385], ["Zr", 0.4932, 0.882, 0.8071], ["O", 0.2907, 0.7456, 0.8967], ["Nb", 0.8668, 0.0175, 0.9346], ["O", 0.4206, 0.0643, 0.7031], ["Zr", 0.6442, 0.666, 0.9331], ["O", 0.9478, 0.1076, 0.7339], ["O", 0.6032, 0.5099, 0.8447], ["O", 0.0748, 0.1289, 0.7957], ["Nb", 0.7299, 0.4801, 0.8687], ["O", 0.2221, 0.8941, 0.7311], ["O", 0.1721, 0.8539, 0.6615], ["O", 0.3399, 0.6721, 0.6612], ["O", 0.1956, 0.3719, 0.9057], ["O", 0.6987, 0.9885, 0.7079], ["Nb", 0.0339, 0.353, 0.9331], ["O", 0.8047, 0.6745, 0.961], ["O", 0.6063, 0.6771, 0.7144], ["Zr", 0.9166, 0.8372, 0.8788], ["O", 0.6388, 0.3357, 0.8975], ["O", 0.9752, 0.2806, 0.8206], ["N", 0.2077, 0.4053, 0.7654], ["O", 0.7978, 0.6311, 0.665], ["Nb", 0.7961, 0.3088, 0.8017], ["Nb", 0.3615, 0.3615, 0.6912], ["Nb", 0.1615, 0.5609, 0.6948], ["O", 0.1547, 0.3396, 0.9632], ["O", 0.4883, 0.4883, 0.6597], ["O", 0.3862, 0.2002, 0.8101], ["O", 0.0973, 0.8891, 0.788], ["O", 0.6248, 0.2942, 0.6585], ["Nb", 0.6994, 0.5556, 0.7055], ["O", 0.7585, 0.8619, 0.9068], ["Nb", 0.1584, 0.7595, 0.8658], ["Nb", 0.7504, 0.0436, 0.7523], ["N", 0.0738, 0.6246, 0.7237], ["O", 0.0116, 0.0224, 0.6612], ["Nb", 0.261, 0.9983, 0.812], ["N", 0.0051, 0.0139, 0.9613], ["O", 0.3109, 0.4988, 0.7087], ["O", 0.0387, 0.5283, 0.6605], ["O", 0.6875, 0.8541, 0.9613], ["Nb", 0.8868, 0.0653, 0.8144], ["Nb", 0.4894, 0.5879, 0.8227], ["O", 0.0779, 0.5147, 0.9056], ["O", 0.5264, 0.9787, 0.6599], ["Zr", 0.1974, 0.9998, 0.693], ["O", 0.8777, 0.9489, 0.8461], ["O", 0.8551, 0.1754, 0.9629], ["O", 0.5016, 0.5195, 0.9621], ["N", 0.1639, 0.8381, 0.962], ["O", 0.6085, 0.1123, 0.7393], ["O", 0.3167, 0.6815, 0.9607], ["N", 0.9742, 0.495, 0.7846], ["N", 0.3628, 0.6518, 0.796], ["N", 0.8293, 0.183, 0.6623], ["Zr", 0.1712, 0.0006, 0.9323], ["Zr", 0.02, 0.783, 0.7476], ["O", 0.298, 0.1798, 0.7571], ["O", 0.4609, 0.6183, 0.9014], ["O", 0.8165, 0.9414, 0.7794], ["O", 0.9087, 0.1861, 0.9102], ["O", 0.3478, 0.0813, 0.9074], ["Nb", 0.9067, 0.4461, 0.739], ["N", 0.5001, 0.3898, 0.7217], ["O", 0.6562, 0.3404, 0.9629], ["N", 0.6653, 0.3374, 0.7771]]}, "structure_after_r2scan": {"lattice_angstrom": [[9.228, 5.328, 0.0], [-9.228, 5.328, 0.0], [0.0, 0.0, 43.979]], "sites_fractional": [["Si", 0.0037, 0.4997, 0.6238], ["Si", 0.1662, 0.8331, 0.624], ["Si", 0.9995, 0.9984, 0.6234], ["Si", 0.1639, 0.33, 0.623], ["Si", 0.3332, 0.6646, 0.6232], ["Si", 0.3325, 0.1669, 0.623], ["Si", 0.4981, 0.4974, 0.6221], ["Si", 0.6684, 0.8307, 0.6206], ["Si", 0.5008, 0.9943, 0.6221], ["Si", 0.6609, 0.3256, 0.6238], ["Si", 0.8256, 0.6558, 0.6272], ["Si", 0.8294, 0.1652, 0.624], ["C", 0.1678, 0.6676, 0.6094], ["C", 0.3332, 0.9994, 0.6096], ["C", 0.1658, 0.1646, 0.6086], ["C", 0.331, 0.4972, 0.6091], ["C", 0.4989, 0.8282, 0.6079], ["C", 0.4987, 0.3318, 0.6087], ["C", 0.6666, 0.6613, 0.6089], ["C", 0.8344, 0.0002, 0.6087], ["C", 0.6644, 0.1637, 0.6082], ["C", 0.8324, 0.4952, 0.6112], ["C", 0.9945, 0.8269, 0.6113], ["C", 0.999, 0.3319, 0.6093], ["Si", 0.167, 0.6671, 0.5662], ["Si", 0.3333, 0.0002, 0.5662], ["Si", 0.1664, 0.1664, 0.5659], ["Si", 0.3327, 0.4994, 0.5659], ["Si", 0.4993, 0.8321, 0.5655], ["Si", 0.4997, 0.3328, 0.5658], ["Si", 0.6672, 0.6652, 0.5659], ["Si", 0.8339, 0.0007, 0.5659], ["Si", 0.6666, 0.1664, 0.5658], ["Si", 0.8332, 0.4993, 0.5669], ["Si", 0.998, 0.8313, 0.567], ["Si", 0.9995, 0.3329, 0.5662], ["C", 0.1667, 0.5, 0.5517], ["C", 0.3333, 0.8333, 0.5517], ["C", 0.1667, 1.0, 0.5517], ["C", 0.3333, 0.3333, 0.5517], ["C", 0.5, 0.6667, 0.5517], ["C", 0.5, 0.1667, 0.5517], ["C", 0.6667, 0.5, 0.5517], ["C", 0.8333, 0.8333, 0.5517], ["C", 0.6667, 1.0, 0.5517], ["C", 0.8333, 0.3333, 0.5517], ["C", 0.0, 0.6667, 0.5517], ["C", 0.0, 0.1667, 0.5517], ["Si", 0.1667, 0.5, 0.5086], ["Si", 0.3333, 0.8333, 0.5086], ["Si", 0.1667, 1.0, 0.5086], ["Si", 0.3333, 0.3333, 0.5086], ["Si", 0.5, 0.6667, 0.5086], ["Si", 0.5, 0.1667, 0.5086], ["Si", 0.6667, 0.5, 0.5086], ["Si", 0.8333, 0.8333, 0.5086], ["Si", 0.6667, 1.0, 0.5086], ["Si", 0.8333, 0.3333, 0.5086], ["Si", 0.0, 0.6667, 0.5086], ["Si", 0.0, 0.1667, 0.5086], ["C", 0.1667, 0.6667, 0.4943], ["C", 0.3333, 0.0, 0.4943], ["C", 0.1667, 0.1667, 0.4943], ["C", 0.3333, 0.5, 0.4943], ["C", 0.5, 0.8333, 0.4943], ["C", 0.5, 0.3333, 0.4943], ["C", 0.6667, 0.6667, 0.4943], ["C", 0.8333, 0.0, 0.4943], ["C", 0.6667, 0.1667, 0.4943], ["C", 0.8333, 0.5, 0.4943], ["C", 0.0, 0.8333, 0.4943], ["C", 0.0, 0.3333, 0.4943], ["Si", 0.1667, 0.6667, 0.4514], ["Si", 0.3333, 0.0, 0.4514], ["Si", 0.1667, 0.1667, 0.4514], ["Si", 0.3333, 0.5, 0.4514], ["Si", 0.5, 0.8333, 0.4514], ["Si", 0.5, 0.3333, 0.4514], ["Si", 0.6667, 0.6667, 0.4514], ["Si", 0.8333, 0.0, 0.4514], ["Si", 0.6667, 0.1667, 0.4514], ["Si", 0.8333, 0.5, 0.4514], ["Si", 0.0, 0.8333, 0.4514], ["Si", 0.0, 0.3333, 0.4514], ["C", 1.0, 0.5, 0.4372], ["C", 0.1667, 0.8333, 0.4372], ["C", 0.0, 0.0, 0.4372], ["C", 0.1667, 0.3333, 0.4372], ["C", 0.3333, 0.6667, 0.4372], ["C", 0.3333, 0.1667, 0.4372], ["C", 0.5, 0.5, 0.4372], ["C", 0.6667, 0.8333, 0.4372], ["C", 0.5, 1.0, 0.4372], ["C", 0.6667, 0.3333, 0.4372], ["C", 0.8333, 0.6667, 0.4372], ["C", 0.8333, 0.1667, 0.4372], ["Si", 1.0, 0.5, 0.3941], ["Si", 0.1667, 0.8333, 0.3941], ["Si", 0.0, 0.0, 0.3941], ["Si", 0.1667, 0.3333, 0.3941], ["Si", 0.3333, 0.6667, 0.3941], ["Si", 0.3333, 0.1667, 0.3941], ["Si", 0.5, 0.5, 0.3941], ["Si", 0.6667, 0.8333, 0.3941], ["Si", 0.5, 1.0, 0.3941], ["Si", 0.6667, 0.3333, 0.3941], ["Si", 0.8333, 0.6667, 0.3941], ["Si", 0.8333, 0.1667, 0.3941], ["C", 0.1667, 0.6667, 0.3798], ["C", 0.3333, 0.0, 0.3798], ["C", 0.1667, 0.1667, 0.3798], ["C", 0.3333, 0.5, 0.3798], ["C", 0.5, 0.8333, 0.3798], ["C", 0.5, 0.3333, 0.3798], ["C", 0.6667, 0.6667, 0.3798], ["C", 0.8333, 0.0, 0.3798], ["C", 0.6667, 0.1667, 0.3798], ["C", 0.8333, 0.5, 0.3798], ["C", 0.0, 0.8333, 0.3798], ["C", 0.0, 0.3333, 0.3798], ["H", 0.1667, 0.6667, 0.3554], ["H", 0.3333, 0.0, 0.3554], ["H", 0.1667, 0.1667, 0.3554], ["H", 0.3333, 0.5, 0.3554], ["H", 0.5, 0.8333, 0.3554], ["H", 0.5, 0.3333, 0.3554], ["H", 0.6667, 0.6667, 0.3554], ["H", 0.8333, 0.0, 0.3554], ["H", 0.6667, 0.1667, 0.3554], ["H", 0.8333, 0.5, 0.3554], ["H", 0.0, 0.8333, 0.3554], ["H", 0.0, 0.3333, 0.3554], ["Si", 0.0011, 0.5012, 0.9996], ["Si", 0.1663, 0.834, 0.0008], ["Si", 0.0015, 0.0026, 0.0004], ["Si", 0.1666, 0.3356, 0.0013], ["Si", 0.332, 0.6695, 0.9991], ["Si", 0.3354, 0.1683, 0.9999], ["Si", 0.4992, 0.5028, 0.9997], ["Si", 0.6701, 0.8367, 0.9996], ["Si", 0.5036, 0.005, 0.9985], ["Si", 0.6668, 0.337, 0.9997], ["Si", 0.8296, 0.6682, 0.9982], ["Si", 0.8372, 0.1692, 0.0007], ["C", 0.1669, 0.6678, 0.0146], ["C", 0.3355, 0.0016, 0.0139], ["C", 0.1691, 0.1691, 0.0141], ["C", 0.3332, 0.5034, 0.0137], ["C", 0.5015, 0.8361, 0.0123], ["C", 0.4997, 0.3359, 0.014], ["C", 0.6659, 0.669, 0.0142], ["C", 0.8343, 0.0017, 0.0146], ["C", 0.6694, 0.1699, 0.0137], ["C", 0.8344, 0.5034, 0.013], ["C", 0.9984, 0.8337, 0.0138], ["C", 0.0006, 0.3355, 0.015], ["Si", 0.1665, 0.6665, 0.0573], ["Si", 0.334, 0.0002, 0.057], ["Si", 0.1672, 0.1669, 0.0572], ["Si", 0.3334, 0.5009, 0.057], ["Si", 0.5001, 0.8337, 0.0565], ["Si", 0.4997, 0.3337, 0.057], ["Si", 0.6666, 0.6671, 0.057], ["Si", 0.8332, 0.9999, 0.0574], ["Si", 0.6671, 0.1671, 0.0569], ["Si", 0.8337, 0.5008, 0.0566], ["Si", 0.9991, 0.8328, 0.0569], ["Si", 0.9998, 0.3339, 0.0575], ["C", 0.1667, 0.5, 0.0714], ["C", 0.3333, 0.8333, 0.0714], ["C", 0.1667, 1.0, 0.0714], ["C", 0.3333, 0.3333, 0.0714], ["C", 0.5, 0.6667, 0.0714], ["C", 0.5, 0.1667, 0.0714], ["C", 0.6667, 0.5, 0.0714], ["C", 0.8333, 0.8333, 0.0714], ["C", 0.6667, 1.0, 0.0714], ["C", 0.8333, 0.3333, 0.0714], ["C", 0.0, 0.6667, 0.0714], ["C", 0.0, 0.1667, 0.0714], ["Si", 0.1667, 0.5, 0.1145], ["Si", 0.3333, 0.8333, 0.1145], ["Si", 0.1667, 1.0, 0.1145], ["Si", 0.3333, 0.3333, 0.1145], ["Si", 0.5, 0.6667, 0.1145], ["Si", 0.5, 0.1667, 0.1145], ["Si", 0.6667, 0.5, 0.1145], ["Si", 0.8333, 0.8333, 0.1145], ["Si", 0.6667, 1.0, 0.1145], ["Si", 0.8333, 0.3333, 0.1145], ["Si", 0.0, 0.6667, 0.1145], ["Si", 0.0, 0.1667, 0.1145], ["C", 0.1667, 0.6667, 0.1288], ["C", 0.3333, 0.0, 0.1288], ["C", 0.1667, 0.1667, 0.1288], ["C", 0.3333, 0.5, 0.1288], ["C", 0.5, 0.8333, 0.1288], ["C", 0.5, 0.3333, 0.1288], ["C", 0.6667, 0.6667, 0.1288], ["C", 0.8333, 0.0, 0.1288], ["C", 0.6667, 0.1667, 0.1288], ["C", 0.8333, 0.5, 0.1288], ["C", 0.0, 0.8333, 0.1288], ["C", 0.0, 0.3333, 0.1288], ["Si", 0.1667, 0.6667, 0.1718], ["Si", 0.3333, 0.0, 0.1718], ["Si", 0.1667, 0.1667, 0.1718], ["Si", 0.3333, 0.5, 0.1718], ["Si", 0.5, 0.8333, 0.1718], ["Si", 0.5, 0.3333, 0.1718], ["Si", 0.6667, 0.6667, 0.1718], ["Si", 0.8333, 0.0, 0.1718], ["Si", 0.6667, 0.1667, 0.1718], ["Si", 0.8333, 0.5, 0.1718], ["Si", 0.0, 0.8333, 0.1718], ["Si", 0.0, 0.3333, 0.1718], ["C", 1.0, 0.5, 0.1859], ["C", 0.1667, 0.8333, 0.1859], ["C", 0.0, 0.0, 0.1859], ["C", 0.1667, 0.3333, 0.1859], ["C", 0.3333, 0.6667, 0.1859], ["C", 0.3333, 0.1667, 0.1859], ["C", 0.5, 0.5, 0.1859], ["C", 0.6667, 0.8333, 0.1859], ["C", 0.5, 1.0, 0.1859], ["C", 0.6667, 0.3333, 0.1859], ["C", 0.8333, 0.6667, 0.1859], ["C", 0.8333, 0.1667, 0.1859], ["Si", 1.0, 0.5, 0.229], ["Si", 0.1667, 0.8333, 0.229], ["Si", 0.0, 0.0, 0.229], ["Si", 0.1667, 0.3333, 0.229], ["Si", 0.3333, 0.6667, 0.229], ["Si", 0.3333, 0.1667, 0.229], ["Si", 0.5, 0.5, 0.229], ["Si", 0.6667, 0.8333, 0.229], ["Si", 0.5, 1.0, 0.229], ["Si", 0.6667, 0.3333, 0.229], ["Si", 0.8333, 0.6667, 0.229], ["Si", 0.8333, 0.1667, 0.229], ["C", 0.1667, 0.6667, 0.2433], ["C", 0.3333, 0.0, 0.2433], ["C", 0.1667, 0.1667, 0.2433], ["C", 0.3333, 0.5, 0.2433], ["C", 0.5, 0.8333, 0.2433], ["C", 0.5, 0.3333, 0.2433], ["C", 0.6667, 0.6667, 0.2433], ["C", 0.8333, 0.0, 0.2433], ["C", 0.6667, 0.1667, 0.2433], ["C", 0.8333, 0.5, 0.2433], ["C", 0.0, 0.8333, 0.2433], ["C", 0.0, 0.3333, 0.2433], ["H", 0.1667, 0.6667, 0.2677], ["H", 0.3333, 0.0, 0.2677], ["H", 0.1667, 0.1667, 0.2677], ["H", 0.3333, 0.5, 0.2677], ["H", 0.5, 0.8333, 0.2677], ["H", 0.5, 0.3333, 0.2677], ["H", 0.6667, 0.6667, 0.2677], ["H", 0.8333, 0.0, 0.2677], ["H", 0.6667, 0.1667, 0.2677], ["H", 0.8333, 0.5, 0.2677], ["H", 0.0, 0.8333, 0.2677], ["H", 0.0, 0.3333, 0.2677], ["O", 0.5802, 0.749, 0.8339], ["O", 0.5136, 0.0226, 0.9611], ["O", 0.0229, 0.3574, 0.711], ["Zr", 0.6356, 0.1433, 0.6882], ["O", 0.8509, 0.2216, 0.7598], ["O", 0.671, 0.8181, 0.657], ["O", 0.7532, 0.3484, 0.7104], ["O", 0.3378, 0.1578, 0.962], ["O", 0.779, 0.3477, 0.8409], ["O", 0.3085, 0.4473, 0.8463], ["O", 0.5454, 0.839, 0.7618], ["Nb", 0.4117, 0.922, 0.7394], ["O", 0.1892, 0.1851, 0.7084], ["N", 0.7029, 0.0537, 0.8066], ["Zr", 0.138, 0.4558, 0.8061], ["O", 0.005, 0.8892, 0.7166], ["Nb", 0.4795, 0.2971, 0.7743], ["Nb", 0.2754, 0.5218, 0.8858], ["O", 0.3278, 0.1775, 0.661], ["O", 0.3696, 0.7384, 0.719], ["O", 0.1609, 0.3267, 0.661], ["O", 0.1566, 0.5704, 0.8478], ["Nb", 0.1633, 0.6758, 0.9383], ["O", 0.0225, 0.9972, 0.9042], ["Zr", 0.9787, 0.1544, 0.6867], ["Zr", 0.5368, 0.7449, 0.6901], ["N", 0.5183, 0.4917, 0.7839], ["O", 0.7547, 0.6112, 0.8979], ["N", 0.3767, 0.9393, 0.7821], ["Zr", 0.5194, 0.1775, 0.9347], ["N", 0.0174, 0.4994, 0.9599], ["O", 0.087, 0.7831, 0.9052], ["Nb", 0.1346, 0.1788, 0.756], ["O", 0.1302, 0.8973, 0.8503], ["O", 0.3266, 0.8559, 0.8366], ["Zr", 0.4154, 0.5672, 0.7541], ["O", 0.9373, 0.6316, 0.8596], ["N", 0.8188, 0.5727, 0.7371], ["Zr", 0.4869, 0.8517, 0.8071], ["O", 0.287, 0.7238, 0.8965], ["Nb", 0.8647, 0.0024, 0.9344], ["O", 0.4162, 0.0524, 0.7049], ["Zr", 0.6465, 0.6509, 0.9333], ["O", 0.9456, 0.0898, 0.7323], ["O", 0.5993, 0.4807, 0.8456], ["O", 0.0706, 0.0924, 0.7949], ["Nb", 0.7321, 0.4562, 0.8689], ["O", 0.2172, 0.8732, 0.7307], ["O", 0.1712, 0.8457, 0.6613], ["O", 0.3367, 0.6602, 0.6612], ["O", 0.1911, 0.35, 0.9068], ["O", 0.6873, 0.9498, 0.7085], ["Nb", 0.0307, 0.337, 0.9343], ["O", 0.8074, 0.6679, 0.9612], ["O", 0.6067, 0.6446, 0.7171], ["Zr", 0.9158, 0.8156, 0.8791], ["O", 0.6459, 0.314, 0.8977], ["O", 0.977, 0.2506, 0.8201], ["N", 0.2094, 0.3718, 0.7659], ["O", 0.8005, 0.6232, 0.6651], ["Nb", 0.7888, 0.2729, 0.8022], ["Nb", 0.3625, 0.3473, 0.6905], ["Nb", 0.161, 0.5457, 0.6941], ["O", 0.1573, 0.3358, 0.964], ["O", 0.4899, 0.4902, 0.6603], ["O", 0.378, 0.1766, 0.8109], ["O", 0.0884, 0.8503, 0.7882], ["O", 0.6372, 0.3051, 0.6607], ["Nb", 0.7033, 0.5126, 0.7033], ["O", 0.7588, 0.8422, 0.9068], ["Nb", 0.155, 0.7353, 0.8655], ["Nb", 0.7446, 0.0142, 0.7501], ["N", 0.0756, 0.6067, 0.724], ["O", 0.0132, 0.0147, 0.6608], ["Nb", 0.252, 0.9697, 0.811], ["N", 0.0052, 0.0078, 0.9612], ["O", 0.3167, 0.4906, 0.7087], ["O", 0.0345, 0.5173, 0.661], ["O", 0.6883, 0.8461, 0.9613], ["Nb", 0.8833, 0.0366, 0.8141], ["Nb", 0.4856, 0.557, 0.8242], ["O", 0.0771, 0.4968, 0.9061], ["O", 0.5133, 0.9842, 0.6586], ["Zr", 0.1989, 0.9873, 0.6931], ["O", 0.8722, 0.9176, 0.8455], ["O", 0.8571, 0.1693, 0.9631], ["O", 0.5008, 0.5136, 0.9627], ["N", 0.1624, 0.8271, 0.9615], ["O", 0.6065, 0.0868, 0.738], ["O", 0.3177, 0.6755, 0.9613], ["N", 0.9734, 0.4656, 0.7842], ["N", 0.3601, 0.6216, 0.7961], ["N", 0.8247, 0.1666, 0.663], ["Zr", 0.1714, 0.9907, 0.9323], ["Zr", 0.0134, 0.7633, 0.7463], ["O", 0.2925, 0.1446, 0.7563], ["O", 0.4565, 0.595, 0.9012], ["O", 0.8123, 0.918, 0.778], ["O", 0.9055, 0.1702, 0.9102], ["O", 0.3482, 0.0693, 0.9079], ["Nb", 0.9141, 0.4282, 0.7401], ["N", 0.494, 0.3636, 0.7209], ["O", 0.6539, 0.3338, 0.9629], ["N", 0.654, 0.3007, 0.7792]]}, "definitions": "The barrier for holes is the channel's valence edge less the insulator's, and that for electrons is the insulator's conduction edge less the channel's. By our own rule, the glass's valence edge passes over one filled level for every 20 anions, which in oxides usually puts it 0.2 to 0.7 eV under the highest, and with nitrogen can put it further. Its conduction edge passes over up to as many empty levels that are spread over fewer than ten atoms.", "run_times": ["r²SCAN and HSE06 on the channel's crystal (8 atoms): 8 s on 16 vCPUs (Intel Xeon).", "melt, quench and vibrations of the glass with PET-MAD, 6 runs (102 atoms): 4,141 to 4,294 s each on 4 vCPUs (AMD EPYC).", "r²SCAN relaxation of the glass in the DFT code, 6 runs (102 atoms): 240 to 1,020 s each on 16 vCPUs (Intel Xeon).", "levels of the glass in the DFT code, once with HSE06 and twice with dielectric-dependent PBE0, 6 runs (102 atoms): 253 to 1,214 s each on 16 vCPUs (AMD EPYC, Intel Xeon).", "melt and quench of the insulator on the channel with PET-MAD, 10 runs (272 atoms): 1,066 to 2,393 s each on 16 vCPUs (AMD EPYC, Intel Xeon).", "r²SCAN relaxation of the stack in the DFT code, 10 runs (368 atoms): 177 to 637 s each on 16 vCPUs (AMD EPYC, Intel Xeon)."]}